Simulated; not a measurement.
{"step": "Mo(C6H6)* → Mo(cyclo[CCHCHCHCHCH])* + H*", "abbreviations": {"C6H6": "benzene, C6H6"}, "face": "Mo₅Si₃(110)", "about": "Part of a network of reactions for the thermal atomic layer deposition of Mo5Si3 on itself. The slab was cut from the crystal at rev-vdW-DF2's lattice (a = 9.661, c = 4.905 Å), and is 6.8 Å thick, with its lowest 39% of atoms held and Si outermost. In rev-vdW-DF2 it had the lowest surface energy of 18 endings of 3 low-index faces that aren't polar, each in its smallest cell, at chemical potentials midway between those of the film's equilibria with its two neighbouring solids. In rev-vdW-DF2's tests of this slab with Cl, CO and an adatom, a finer k-mesh than the energies' moved an energy of adsorption by up to 0.01 eV (0.7%), a wider cell (where the site was the same) by 0.010 eV (0.5%), and more held layers by 0.11 eV (5.8%), where the percentages are of those energies' mean size.", "method": "Plane-wave PAW DFT in our DFT code. rev-vdW-DF2 made the structures and vibrations, from starts that learned potentials proposed, and r²SCAN+rVV10, optB88-vdW and RPBE are single points on those structures. optB88-vdW is close kin to rev-vdW-DF2, so their agreement shows little, and RPBE has no dispersion, so it binds large fragments too weakly. A star marks what is adsorbed. Each fragment is alone in its cell on a clean face, where a film that grows is crowded and rough. Energies are electronic, with no zero-point energy unless they say so. The slab is Mo30Si24, with its lowest 21 atoms held, in a cell of 1.01 nm² by 25 Å, with a dipole correction. Its k-mesh is 2×2 shifted for structures and 3×3 for energies, which are extrapolated from a Gaussian smearing of 0.2 eV. Each energy had a search for lower electronic states. rev-vdW-DF2's also tested for a magnet, and the other methods have spin only where it found one. Wavenumbers are with the slab held still, so by the reduced mass the stretch of a bond to one of its atoms is too low, by up to about half where that atom is much the lighter. Reactants and products are each at their lowest found, and apart, from runs that aren't among those timed here. Atoms count as bonded within 1.22 times the sum of their covalent radii plus 0.1 Å, and hollows of different stacking aren't told apart.", "search": "The learned potential PET-MAD began 18 scans and 40 guesses with the bonds half made, and refined the lowest, which it also tried at 24 other places. Another learned potential climbed from 32 copies of the lowest tops. DFT tried 2 of the lowest paths, and a lower one may exist. Moves between sites and conformers are taken to be faster than the step. One calculator jumped between all these structures, which is the likely cause of any warning on its trajectory's energy.", "known_errors": ["Against 15 barriers of small molecules on Ru, Rh, Ir and NiAl, derived from measurements (three are those of functionals that match molecular beams, one of them RPBE), the mean absolute error was 0.41 eV (46% of the mean size) in rev-vdW-DF2, 0.50 (55%) in r²SCAN+rVV10, 0.35 (39%) in optB88-vdW and 0.16 (18%) in RPBE. On average rev-vdW-DF2 put the 7 from the gas 0.56 eV (77%) too low, the 5 splittings on the surface 0.29 eV (31%) too low and the 3 recombinations 0.28 eV (22%) too high. In rev-vdW-DF2, 29 differences between them of over 0.2 eV (0.87 on average) were 58% off, and 86% had the right sign. So rev-vdW-DF2 missed our pass mark (0.2 eV and 25%, with differences under 50% off and 85% right in sign). RPBE met it. Trends between faces are barely tested. No measured case had a halogen, a precursor or a large ligand, or was on Mo or a silicide.", "In all 26 whole reactions that were checked against tabulated enthalpies (of metal halides, carbonyls and RuO₄), all four methods put the way from the gaseous precursor to the film too far uphill, by a mean 1.6 to 1.9 eV a molecule (47% to 57% of the mean size). Their spread doesn't show this error, and how it's shared among the steps is unknown.", "A random 162 steps were searched again on PET-MAD alone, about three times as hard and from another seed. In rev-vdW-DF2 its top was over 0.1 eV lower (about 14% of a typical barrier) in 24, and that much higher in 11. Only 10 of the lower ones were converged saddles that lead to the products, and those were at most 0.5 eV lower.", "As a test of the program alone, VASP made r²SCAN+rVV10 single points on the same structures for 1099 steps of smaller fragments without spin. Its barriers differed from our DFT code's by a mean 0.004 eV (0.6% of their mean size), and by at most 0.03."], "outcome": "The top is a saddle that was converged on DFT's forces, with a negative curvature along its mode. DFT relaxations from its two sides gave the structures before and after it. Those could stop at 0.05 eV/Å, so either may be a shelf and no true minimum.", "top_above_the_reactants_eV": {"rev-vdW-DF2": 1.62, "r²SCAN+rVV10": 1.72, "optB88-vdW": 1.73, "RPBE": 1.81, "range": "0.19 eV, 11% of their mean size (0.11 eV without RPBE)"}, "reaction_energy_eV": {"rev-vdW-DF2": 0.69, "r²SCAN+rVV10": 0.72, "optB88-vdW": 0.75, "RPBE": 0.97, "range": "0.28 eV, 36% of their mean size (0.06 eV without RPBE)", "signs": "agree"}, "rates": {"about": "By transition-state theory, at kT/h over the highest in free energy of the top and the two sides, with no tunnelling, diffusion or count of equivalent paths. Where two fragments meet, a constant is per site, and is to be multiplied by both coverages. The adsorbate's atoms vibrate harmonically on a rigid slab, with imaginary modes and those under 50 cm⁻¹ raised to that, which understates the entropy of what is loosely bound.", "°C": [200, 300, 400], "forward": {"rev-vdW-DF2_zero_point_change_to_the_top_eV": -0.17, "rev-vdW-DF2_prefactor_over_the_top_at_300_°C_per_s": "1.6e+12", "log10_rate_constant_per_s": {"rev-vdW-DF2": [-3.3, -0.5, 1.4], "r²SCAN+rVV10": [-4.4, -1.4, 0.6], "optB88-vdW": [-4.5, -1.5, 0.5], "RPBE": [-5.3, -2.2, 0.0], "range": [2.0, 1.7, 1.4], "range_without_RPBE": [1.2, 1.0, 0.9]}}, "backward": {"rev-vdW-DF2_zero_point_change_to_the_top_eV": -0.02, "rev-vdW-DF2_prefactor_over_the_top_at_300_°C_per_s": "7.7e+12", "log10_rate_constant_per_s": {"rev-vdW-DF2": [3.2, 4.9, 6.1], "r²SCAN+rVV10": [2.4, 4.3, 5.6], "optB88-vdW": [2.7, 4.5, 5.8], "RPBE": [4.1, 5.7, 6.8], "range": [1.7, 1.4, 1.2], "range_without_RPBE": [0.8, 0.6, 0.5]}}}, "in_rev-vdW-DF2": {"apart": {"Mo(C6H6)*": "Mo to 3 Mo and 3 Si", "Mo(cyclo[CCHCHCHCHCH])*": "Mo to 3 Mo and 3 Si; C to 1 Mo", "H*": "H to 2 Mo"}, "along_the_path": {"before": {"eV_against_the_top_on_the_structures_mesh": -1.54, "parting_C10–H11_Å": 1.09, "bonded": "Mo to 3 Mo and 3 Si"}, "top": {"eV_against_the_top_on_the_structures_mesh": 0.0, "parting_C10–H11_Å": 1.54, "bonded": "Mo to 3 Mo and 3 Si; C to 1 Mo; H to 2 Mo"}, "after": {"eV_against_the_top_on_the_structures_mesh": -0.25, "parting_C10–H11_Å": 2.12, "bonded": "Mo to 3 Mo and 3 Si; C to 1 Mo; H to 2 Mo"}}, "at_the_top": {"bonds_to_the_slab_Å": {"Mo1–Si(s)": [2.48, 2.48, 2.49], "Mo1–Mo(s)": [2.92, 2.98, 3.16], "C10–Mo(s)": [2.38], "H11–Mo(s)": [1.83, 2.14]}, "own_bonds_Å": {"Mo1–C2": 2.37, "Mo1–C4": 2.37, "C2–C4": 1.42, "Mo1–C6": 2.39, "C4–C6": 1.42, "Mo1–C8": 2.31, "C6–C8": 1.42, "Mo1–C10": 2.13, "C8–C10": 1.45, "Mo1–C12": 2.27, "C2–C12": 1.41, "C10–C12": 1.45}, "bader_charge_e": -0.08, "bader_charges_e": {"Mo1": 0.6, "C2": -0.09, "C4": -0.11, "C6": -0.1, "C8": -0.09, "C10": -0.34, "C12": -0.13}, "work_function_eV": {"clean": 4.92, "with_it": 4.0}, "d_band_centre_of_the_bonded_atoms_when_clean_eV": -0.34, "largest_move_of_a_slab_atom_Å": 0.38, "wavenumbers_cm-1": "966i 95 115 144 158 192 206 295 326 366 446 496 582 595 636 768 803 840 872 907 926 935 970 991 1027 1122 1135 1242 1315 1372 1381 1447 1456 1523 3006 3067 3088 3090 3116", "structure_Å": "Mo1 0.00 0.00 0.89; C2 -1.35 -0.96 2.60; H3 -2.44 -0.98 2.64; C4 -0.62 0.12 3.17; H5 -1.14 0.94 3.66; C6 0.79 0.07 3.14; H7 1.38 0.86 3.62; C8 1.48 -0.93 2.40; H9 2.57 -0.90 2.37; C10 0.75 -1.87 1.58; H11 0.83 -3.06 0.62; C12 -0.67 -1.95 1.85; H13 -1.25 -2.74 1.38; Mo(s) 0.56 0.60 -1.98; Si(s) -1.18 -1.12 -0.97; Mo(s) -2.02 1.52 -1.00; Mo(s) 1.52 -1.94 -0.67; Si(s) 2.23 0.68 0.02; Si(s) 0.40 2.30 0.07; Mo(s) -0.24 -3.89 -1.04"}}, "run_times": ["a search for a fragment's poses with the learned potential PET-MAD (67 atoms): 552 s on 16 vCPUs (AMD EPYC).", "a search for a step's saddles with the learned potential PET-MAD (67 atoms): 1,269 s on 16 vCPUs (Intel Xeon).", "rev-vdW-DF2 search for a saddle and its ends in our DFT code, with the learned potential PET-MAD choosing the steps (67 atoms): 383 s on 16 vCPUs (AMD EPYC).", "rev-vdW-DF2 relaxation of a slab in our DFT code (54 atoms): 20 s on 16 vCPUs (AMD EPYC).", "rev-vdW-DF2 single point on a slab in our DFT code, with a search for lower electronic states, 3 runs (54 to 67 atoms): 17 to 182 s each on 16 vCPUs (AMD EPYC, Intel Xeon).", "r²SCAN+rVV10 single point on a slab in our DFT code, with a search for lower electronic states, 2 runs (54 to 67 atoms): 51 to 172 s each on 16 vCPUs (AMD EPYC, Intel Xeon).", "optB88-vdW single point on a slab in our DFT code, with a search for lower electronic states, 2 runs (54 to 67 atoms): 41 to 104 s each on 16 vCPUs (Intel Xeon).", "RPBE single point on a slab in our DFT code, with a search for lower electronic states, 2 runs (54 to 67 atoms): 41 to 129 s each on 16 vCPUs (Intel Xeon).", "searches for saddles and their ends with a learned potential, and not DFT (67 atoms): 21 s on one shared H100.", "rev-vdW-DF2 force constants of an adsorbate by finite differences in our DFT code, 3 runs (67 atoms): 317 to 694 s each on 16 vCPUs (Intel Xeon)."]}